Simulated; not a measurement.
{"formula": "MgSc2HfS6", "space_group": "R3", "property": "band gap", "method": {"name": "HSE06, without phonons or spin–orbit coupling, but for the values that name the coupling", "program": "dft", "known_error": "In our tests on 150 semiconductors to which it gave 1 to 4 eV, HSE06 missed the measured gap by 0.3 eV on average, and was up to about 1 eV too narrow in ionic ones."}, "notes": ["The change that spin–orbit coupling makes to the gap is from HSE06 made self-consistent with it.", "Coordinates of k are in the reciprocal axes of the conventional cell."], "structure": {"cell": {"a": 6.434, "c": 17.585}, "sites": [["Mg", "3a", 0, 0, 0], ["Sc", "3a", 0, 0, 0.195], ["Sc", "3a", 0, 0, 0.6977], ["Hf", "3a", 0, 0, 0.5061], ["S", "9b", 0.009, 0.3179, 0.1008], ["S", "9b", 0.0296, 0.6725, 0.2673]], "relaxed_in": "r²SCAN", "starting_structure": "a calculated one from the Alexandria database"}, "values": {"band_gap_eV": 2.63, "gap_type": "indirect", "valence_top_at": "Γ", "conduction_bottom_at": "zone-boundary point k = (0, 0.5, 1)", "least_direct_gap_eV": 2.85, "least_direct_gap_at": "Γ", "band_gap_with_spin_orbit_eV": 2.6, "least_direct_gap_with_spin_orbit_eV": 2.82}, "ground_state": {"method": "r²SCAN", "program": "dft", "energy_above_hull_meV_per_atom": 51, "band_gap_eV": 2.04, "band_gap_with_spin_orbit_eV": 2.01, "magnetic_order": "none"}, "run_times": {"this_property": ["HSE06 single point (10 atoms, 4×4×4 k-mesh): 17 s on 16 vCPUs (AMD EPYC).", "HSE06 single point with band energies (10 atoms, 25 k-points, bands at 1 k-point): 16 s on 16 vCPUs (AMD EPYC).", "HSE06+SOC single point with band energies (10 atoms, 25 k-points, bands at 1 k-point): 2.1 min on 16 vCPUs (AMD EPYC).", "Together these used 43 vCPU-minutes."]}}